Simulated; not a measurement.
{"formula": "Sc2TiSnN", "space_group": "P4/mmm", "property": "Bader charges", "method": {"name": "r²SCAN, with Bader's analysis of the density", "program": "our DFT code", "known_error": "In our tests on over 100 crystals, our DFT code's and VASP's mean charges of an element differed by 0.01 e in the median, and by about 0.3 e at most, in perchlorates, where our DFT code's match a calculation with all the electrons."}, "notes": ["A Bader charge is not an oxidation state: in a salt it's usually smaller, and in an alloy it also counts how the atoms share the space.", "Our own script averages the atoms' charges, and gives any maximum of the density on a bond between two like atoms of a non-metal or metalloid to those atoms.", "Electrons between the atoms, as in an electride, count as an atom's unless the density has a maximum there.", "The values leave out spin–orbit coupling.", "The remaining notes are on the crystal's structure and ground state.", "r²SCAN can give a metal moments that are too large, or that the real one lacks, and can choose the wrong order."], "values": {"mean_charges_e": {"Sc": 1.47, "Ti": 1.12, "Sn": -2.02, "N": -2.04}, "mean_basin_volumes_Å3": {"Sc": 11.3, "Ti": 12.9, "Sn": 34.5, "N": 13.8}}, "structure": {"cell": {"a": 4.509, "c": 4.122}, "sites": [["Sc", "2e", 0, 0.5, 0.5], ["Ti", "1a", 0, 0, 0], ["Sn", "1c", 0.5, 0.5, 0], ["N", "1b", 0, 0, 0.5]], "relaxed_in": "r²SCAN", "starting_structure": "a calculated one from the Alexandria database"}, "ground_state": {"method": "r²SCAN", "program": "our DFT code", "energy_above_hull_meV_per_atom": 63, "magnetic_order": "antiferromagnetic"}, "run_times": {"this_property": ["Our DFT code, r²SCAN single point with Bader charges (10 atoms, 8×8×8 k-mesh, spin-polarised): 75 s on 4 vCPUs (AMD EPYC)."]}}